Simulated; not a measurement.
{"formula": "Rb2Li2P2Se6", "space_group": "C2/m", "property": "spin–orbit splittings at the band edges", "method": {"name": "r²SCAN with spin–orbit coupling", "program": "dft", "known_error": "In our tests on 11 semiconductors with no atom heavier than tellurium, r²SCAN's split-off energies were typically 5% under the measured ones (in Carrier and Wei, arXiv:cond-mat/0403409), while its gaps are usually too narrow, and its spin splittings have had only one test against measurement (Sakano et al., arXiv:1205.3005)."}, "notes": ["The bands, and so the gap, were made self-consistent with spin–orbit coupling, with no atom moved.", "The crystal has an inversion, which with time reversal keeps every level twofold, so no band's spins are split.", "Coordinates of k are in the reciprocal axes of the conventional cell.", "The remaining notes are on the crystal's structure and ground state.", "The gap in r²SCAN+rVV10 is typically 20 to 30% too narrow, by our tests."], "structure": {"cell": {"a": 12.624, "b": 7.436, "c": 7.36, "beta": 97.92}, "sites": [["Rb", "4i", 0.159, 0, 0.3494], ["Li", "4g", 0, 0.3091, 0], ["P", "4i", 0.4799, 0, 0.345], ["Se", "4i", 0.369, 0, 0.7698], ["Se", "8j", 0.1079, 0.2519, 0.7315]], "relaxed_in": "r²SCAN+rVV10", "starting_structure": "a calculated one from the Alexandria database"}, "values": {"r²SCAN_gap_without_the_coupling_eV": 1.69, "r²SCAN_gap_with_the_coupling_eV": 1.68, "valence_top_at": "Γ", "conduction_bottom_at": "near k = (0, 0, 0.33)", "valence_spin_splitting_meV": 0, "valence_spin_splitting_coefficient_α_eV_Å": 0, "conduction_spin_splitting_meV": 0, "conduction_spin_splitting_coefficient_α_eV_Å": 0}, "ground_state": {"method": "r²SCAN+rVV10", "program": "dft", "energy_above_hull_meV_per_atom": 39, "magnetic_order": "none"}, "notes_on_the_results": {"notes": ["Without the coupling, neither edge is a threefold level that lies clear of the other bands, so no split-off energy is given."]}, "run_times": {"this_property": ["r²SCAN single point, 2 runs (12 atoms): 15 s (30 k-points) and 26 s (5×5×5 k-mesh) on 4 vCPUs (Intel Xeon).", "r²SCAN single point with band energies (12 atoms, 30 k-points, bands at 75 k-points): 16 s on 16 vCPUs (Intel Xeon).", "r²SCAN single point with band energies, 2 runs (12 atoms, 30 k-points): 16 s (bands at 17 k-points) and 19 s (bands at 24 k-points) on 4 vCPUs (Intel Xeon).", "r²SCAN+SOC single point with band energies (12 atoms, 30 k-points, with a search for the band edges over many further k-points): 28 s on 16 vCPUs (Intel Xeon).", "Together these used 17 vCPU-minutes."]}}